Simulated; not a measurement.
{"material": "amorphous SiO₂/largely crystalline HfO₂ with an oxide layer of 75% Dy and 25% Na", "family": "dipole layers between amorphous silica and largely crystalline hafnia", "design": {"dopant": "Na", "codopant": "Dy", "share": 75}, "added_cations_1e14_per_cm2": {"Dy": 5.44, "Na": 1.81}, "method": "Learned potentials made this structure. NEP89 quenched the two films, and PET-MAD relaxed them, and then, with every mass set to 25 u, melted the middle of the stack at 5000 K, held it at 3200 K for 4.5 ps, cooled it to 1400 K in 9 ps and then to 100 K, and relaxed it. r²SCAN in our DFT code at 500 eV (PAW, Γ point, dipole correction) then relaxed it for up to 12 steps, towards 0.12 eV/Å. Atoms tagged 0 stayed where the potentials put them, and those tagged 2 moved as one body. The undoped stacks' and crystalline oxides' values were calculated beforehand in our DFT code, with the same PAW files. A threshold shift is the vacuum step of a blank, which is the same stack with a layer of HfO₂, less this stack's. The learned potential is poor for open 4f shells, so it melted Y in place of Dy, and only the DFT relaxation tells the two apart. There Dy is trivalent, with its 4f electrons held in the core, so their levels are left out of the gap.", "check_against_measurements": "This method missed its check: for six elements, differences between mean shifts were 0.32 V off, where 0.25 was allowed and predicting no change gives 0.44. That supports a large change's direction, and not its size. The other quantities are unchecked. Measured with Dy alone, in other stacks: about −0.25 V from a 1 nm cap, of which an unknown share reached the interface (Van Elshocht et al., Journal of Vacuum Science and Technology B 27, 209, 2009). No measured shift was compared for Na.", "limits": "There is no silicon channel, gate metal or fixed charge, and the layer was put at the interface by hand. The potentials have no explicit long-range electrostatics. PET-MAD's energies favour large dipoles more than r²SCAN's do, so it probably exaggerates differences between layers. The slab's free faces can set its gap. The melt's height is fixed by an assumed volume for each oxide, which the added thickness mostly repeats.", "note": "This is one small glass. Its step scatters from glass to glass by 0.6 to 1.2 V, depending on the layer, so only the mean of many is a prediction. A state's shares are as our DFT code divides it among the atoms, and another division would give other shares.", "caution": "Some of these results are doubtful; see the notes after them.", "zero_of_the_shifts": "The blank only adds HfO₂ to HfO₂, which should shift nothing, yet its vacuum step lies 0.26 ± 0.05 V from that of the stack with no layer, for an unknown cause. So the zero of these shifts is unsure by about that much, and those from the blank were mostly more negative than the measured ones.", "threshold_shift_of_all_cells_V": {"mean": -0.84, "standard_error": 0.089, "cells": 127, "mean_from_the_stack_with_no_layer": -0.579}, "r2SCAN": {"vacuum_step_hafnia_less_silica_eV": -0.12, "slab_gap_eV": 3.831, "highest_filled_state_shares": {"Si": 0.0, "O": 0.93, "Hf": 0.05, "Dy": 0.01, "Na": 0.01}, "lowest_empty_state_shares": {"Si": 0.25, "O": 0.68, "Hf": 0.02, "Dy": 0.03, "Na": 0.02}, "threshold_shift_V": -1.663, "largest_force_left_eV_per_angstrom": 0.04, "dopants": {"Dy": {"effective_coordination_number": 5.85, "oxygen_bond_angstrom": 2.273, "share_of_its_oxygens_on_Si": 0.59, "share_of_its_oxygens_on_Hf": 0.52}, "Na": {"effective_coordination_number": 5.11, "oxygen_bond_angstrom": 2.435, "share_of_its_oxygens_on_Si": 0.5, "share_of_its_oxygens_on_Hf": 0.67}}, "Si_O_Si_bridges": 40, "oxygens_on_one_Si": 16, "O_O_bonds": 0}, "structure_from_the_learned_potentials": {"cell_angstrom": [10.5, 10.5, 29.0], "elements": "Si Si Si O O Si O Si O O O O O Si O Si O Si O O O Si O O Si O O O O O Si Si Si O Si Si O Si O O O O Si O Si O O O O O Si Si O O O Si Si O O O Si O O Si O O O O O O O O O O Hf O Hf Hf Hf O O Hf O O O O O O Hf Hf O Hf Hf O O Hf Hf O O Hf Hf Hf O O O Hf O Hf O Hf Hf O O O O O Hf O O Hf O O O O O O O O O O Hf O O O O O Hf O O Hf O O O Hf O O Dy O O O Dy O O O Dy O Dy O Na Na Dy Dy", "tags": "011111111000010101011101111100100011001111100111110000000001000010010111211122221121122112212122121221212111221211121122111121211211222121222221111111111111111111", "positions_angstrom": [[6.223, 4.49, 6.639], [5.757, 4.299, 9.627], [8.225, 2.681, 10.583], [2.725, 2.078, 11.75], [9.454, 6.188, 18.163], [1.342, 5.705, 11.076], [0.913, 4.967, 9.673], [0.353, 6.561, 13.878], [1.929, 6.638, 14.318], [4.187, 0.811, 5.989], [7.568, 8.087, 6.09], [6.368, 3.982, 8.167], [7.666, 4.291, 5.891], [6.566, 7.158, 12.517], [9.73, 7.758, 7.572], [3.306, 0.509, 11.616], [4.166, 2.169, 8.183], [4.576, 0.053, 14.491], [9.373, 4.705, 7.826], [8.234, 2.244, 12.131], [0.768, 9.11, 16.065], [9.813, 9.113, 15.307], [4.89, 8.663, 6.444], [8.401, 8.809, 16.121], [8.897, 4.619, 15.383], [5.307, 5.829, 9.676], [5.484, 6.304, 13.436], [6.043, 0.648, 14.198], [3.679, 10.112, 8.282], [10.27, 10.38, 7.299], [7.441, 0.093, 9.483], [9.988, 9.17, 8.313], [6.169, 7.696, 6.899], [6.127, 0.39, 8.464], [5.31, 7.449, 9.717], [3.628, 3.467, 11.61], [9.416, 6.224, 5.542], [9.2, 7.764, 6.037], [9.622, 3.408, 10.18], [2.561, 4.754, 11.758], [7.637, 5.995, 12.177], [10.081, 8.002, 14.063], [2.225, 8.577, 9.954], [8.571, 9.499, 8.99], [10.389, 3.931, 8.838], [3.751, 7.99, 9.546], [8.115, 1.584, 9.429], [6.965, 3.785, 10.624], [1.694, 7.248, 10.76], [7.492, 5.379, 15.194], [9.216, 4.729, 6.195], [3.746, 9.859, 6.662], [6.428, 7.874, 8.523], [5.076, 3.48, 6.034], [2.205, 9.547, 6.122], [0.645, 10.102, 5.966], [0.906, 2.618, 6.296], [0.977, 9.071, 8.933], [0.717, 1.18, 5.494], [4.434, 3.556, 10.22], [3.995, 2.358, 6.563], [5.842, 6.102, 6.601], [2.51, 2.918, 6.17], [4.596, 0.791, 8.945], [4.494, 0.761, 10.536], [0.59, 2.769, 7.916], [10.373, 3.712, 5.62], [2.337, 9.879, 10.954], [10.183, 8.895, 5.271], [5.844, 7.815, 11.191], [3.785, 10.466, 13.032], [4.676, 3.671, 12.834], [9.748, 4.665, 21.907], [0.77, 1.915, 17.539], [7.896, 4.928, 18.398], [8.252, 3.261, 19.513], [0.998, 0.53, 22.2], [6.247, 8.438, 23.297], [2.743, 3.192, 23.299], [6.247, 9.912, 21.908], [4.549, 1.085, 20.067], [9.817, 1.974, 19.479], [6.247, 1.94, 21.714], [3.038, 8.877, 17.911], [6.346, 6.179, 17.822], [4.495, 1.895, 23.672], [0.997, 1.9, 23.672], [4.483, 5.985, 19.854], [6.439, 2.115, 19.566], [9.747, 3.194, 23.3], [2.748, 9.915, 21.914], [9.856, 7.507, 19.613], [6.244, 3.191, 23.299], [4.587, 9.048, 15.159], [0.997, 7.148, 23.673], [9.75, 8.443, 23.301], [2.656, 2.34, 16.455], [2.748, 1.942, 21.714], [4.547, 8.654, 19.941], [4.497, 0.528, 22.199], [4.495, 5.777, 22.193], [7.902, 9.839, 18.17], [6.25, 7.189, 21.71], [4.503, 6.397, 15.962], [7.993, 1.896, 23.671], [9.868, 1.949, 15.97], [7.845, 8.483, 19.728], [2.452, 2.23, 19.66], [7.998, 7.146, 23.666], [0.996, 5.782, 22.197], [6.163, 7.381, 19.565], [0.993, 4.342, 23.726], [5.939, 3.721, 18.442], [9.734, 9.118, 18.366], [3.018, 0.945, 18.067], [4.496, 4.337, 23.72], [2.718, 7.328, 19.585], [1.039, 6.136, 20.11], [9.753, 1.945, 21.716], [2.748, 8.441, 23.299], [7.089, 8.362, 13.483], [3.081, 3.547, 18.285], [8.053, 0.732, 20.019], [6.244, 0.764, 18.111], [7.995, 4.338, 23.722], [7.758, 5.937, 20.11], [9.75, 9.915, 21.913], [1.161, 8.557, 19.729], [2.717, 6.289, 17.808], [6.246, 4.662, 21.907], [4.577, 10.107, 18.544], [9.524, 0.18, 14.724], [4.498, 7.144, 23.666], [2.746, 7.192, 21.712], [9.758, 7.194, 21.713], [0.776, 3.283, 19.818], [7.996, 5.777, 22.195], [0.981, 0.747, 20.038], [2.744, 4.665, 21.911], [7.997, 0.527, 22.2], [4.499, 9.585, 23.724], [7.996, 9.587, 23.725], [0.999, 9.591, 23.729], [4.402, 5.067, 17.675], [7.131, 10.272, 11.009], [8.84, 3.244, 14.474], [1.145, 10.036, 18.121], [3.796, 3.934, 15.921], [1.11, 2.536, 15.131], [6.087, 8.761, 17.784], [6.419, 7.552, 15.663], [0.318, 5.82, 12.373], [8.993, 1.067, 17.596], [10.169, 5.507, 14.912], [6.978, 4.206, 13.08], [3.678, 0.992, 15.453], [2.832, 7.881, 16.034], [9.138, 3.884, 16.837], [0.18, 2.992, 12.918], [0.891, 4.884, 18.24], [7.657, 0.017, 13.04], [3.748, 5.271, 14.193]]}, "structure_after_r2SCAN": {"cell_angstrom": [10.5, 10.5, 29.0], "elements": "Si Si Si O O Si O Si O O O O O Si O Si O Si O O O Si O O Si O O O O O Si Si Si O Si Si O Si O O O O Si O Si O O O O O Si Si O O O Si Si O O O Si O O Si O O O O O O O O O O Hf O Hf Hf Hf O O Hf O O O O O O Hf Hf O Hf Hf O O Hf Hf O O Hf Hf Hf O O O Hf O Hf O Hf Hf O O O O O Hf O O Hf O O O O O O O O O O Hf O O O O O Hf O O Hf O O O Hf O O Dy O O O Dy O O O Dy O Dy O Na Na Dy Dy", "tags": "011111111000010101011101111100100011001111100111110000000001000010010111211122221121122112212122121221212111221211121122111121211211222121222221111111111111111111", "positions_angstrom": [[6.223, 4.49, 6.639], [5.73, 4.312, 9.612], [8.199, 2.681, 10.555], [2.623, 2.12, 11.584], [9.161, 6.477, 17.758], [1.277, 5.745, 10.997], [0.906, 4.992, 9.595], [0.209, 6.765, 13.634], [1.792, 6.868, 14.0], [4.187, 0.811, 5.989], [7.568, 8.087, 6.09], [6.368, 3.982, 8.167], [7.666, 4.291, 5.891], [6.521, 7.206, 12.404], [9.73, 7.758, 7.572], [3.239, 0.57, 11.532], [4.166, 2.169, 8.183], [4.485, 0.233, 14.377], [9.373, 4.705, 7.826], [8.215, 2.204, 12.075], [0.603, 9.24, 15.781], [9.67, 9.296, 15.019], [4.89, 8.663, 6.444], [8.224, 9.059, 15.766], [8.801, 4.89, 15.217], [5.304, 5.844, 9.659], [5.428, 6.266, 13.206], [5.949, 0.809, 14.064], [3.679, 10.112, 8.282], [10.27, 10.38, 7.299], [7.447, 0.111, 9.456], [9.988, 9.17, 8.313], [6.169, 7.696, 6.899], [6.127, 0.39, 8.464], [5.279, 7.458, 9.668], [3.543, 3.496, 11.529], [9.416, 6.224, 5.542], [9.2, 7.764, 6.037], [9.606, 3.429, 10.178], [2.468, 4.785, 11.691], [7.631, 6.076, 12.086], [9.926, 8.212, 13.732], [2.233, 8.579, 9.91], [8.571, 9.499, 8.99], [10.389, 3.931, 8.838], [3.723, 7.967, 9.448], [8.12, 1.605, 9.372], [6.923, 3.777, 10.612], [1.705, 7.266, 10.718], [7.362, 5.594, 15.16], [9.216, 4.729, 6.195], [3.746, 9.859, 6.662], [6.428, 7.874, 8.523], [5.076, 3.48, 6.034], [2.205, 9.547, 6.122], [0.645, 10.102, 5.966], [0.906, 2.618, 6.296], [0.977, 9.071, 8.933], [0.717, 1.18, 5.494], [4.369, 3.609, 10.152], [3.995, 2.358, 6.563], [5.842, 6.102, 6.601], [2.51, 2.918, 6.17], [4.596, 0.791, 8.945], [4.493, 0.8, 10.528], [0.59, 2.769, 7.916], [10.373, 3.712, 5.62], [2.343, 9.89, 10.876], [10.183, 8.895, 5.271], [5.779, 7.892, 11.114], [3.656, 10.561, 12.963], [4.561, 3.697, 12.756], [9.474, 4.921, 21.537], [0.586, 2.128, 17.187], [7.635, 5.188, 18.031], [7.96, 3.518, 19.152], [0.725, 0.786, 21.83], [5.974, 8.694, 22.926], [2.47, 3.448, 22.929], [5.974, 10.168, 21.537], [4.306, 1.326, 19.71], [9.541, 2.262, 19.135], [5.974, 2.196, 21.344], [2.79, 9.127, 17.608], [6.081, 6.452, 17.52], [4.222, 2.151, 23.302], [0.724, 2.156, 23.302], [4.214, 6.249, 19.496], [6.165, 2.374, 19.201], [9.474, 3.45, 22.929], [2.475, 10.171, 21.543], [9.593, 7.75, 19.25], [5.971, 3.447, 22.928], [4.478, 9.247, 15.052], [0.724, 7.404, 23.302], [9.477, 8.699, 22.931], [2.472, 2.569, 16.157], [2.474, 2.198, 21.343], [4.304, 8.926, 19.6], [4.224, 0.784, 21.828], [4.222, 6.033, 21.822], [7.678, 10.124, 17.879], [5.977, 7.445, 21.34], [4.302, 6.6, 15.651], [7.72, 2.152, 23.3], [9.725, 2.186, 15.665], [7.613, 8.749, 19.421], [2.161, 2.49, 19.316], [7.725, 7.401, 23.296], [0.723, 6.038, 21.826], [5.923, 7.662, 19.236], [0.72, 4.598, 23.355], [5.674, 3.981, 18.086], [9.486, 9.353, 18.007], [2.766, 1.191, 17.77], [4.222, 4.592, 23.35], [2.45, 7.592, 19.231], [0.766, 6.393, 19.72], [9.48, 2.2, 21.345], [2.475, 8.697, 22.929], [6.938, 8.421, 13.381], [2.825, 3.809, 17.966], [7.779, 0.986, 19.646], [5.989, 1.042, 17.738], [7.722, 4.594, 23.351], [7.52, 6.19, 19.735], [9.476, 10.171, 21.542], [0.898, 8.824, 19.41], [2.456, 6.55, 17.441], [5.973, 4.918, 21.537], [4.334, 10.367, 18.196], [9.463, 0.378, 14.454], [4.225, 7.399, 23.295], [2.473, 7.448, 21.342], [9.485, 7.45, 21.343], [0.496, 3.558, 19.436], [7.723, 6.033, 21.824], [0.692, 1.019, 19.68], [2.471, 4.92, 21.54], [7.724, 0.783, 21.829], [4.226, 9.841, 23.354], [7.723, 9.843, 23.354], [0.726, 9.846, 23.359], [4.155, 5.318, 17.373], [7.104, 10.294, 10.96], [8.708, 3.564, 14.237], [0.902, 10.271, 17.799], [3.614, 4.145, 15.634], [0.972, 2.759, 14.789], [5.896, 9.022, 17.489], [6.249, 7.757, 15.519], [0.166, 5.896, 12.196], [8.786, 1.318, 17.255], [10.054, 5.799, 14.762], [6.848, 4.322, 13.004], [3.583, 1.206, 15.283], [2.65, 8.087, 15.747], [9.076, 4.088, 16.621], [-0.002, 3.109, 12.672], [0.619, 5.156, 17.834], [7.582, 0.07, 12.995], [3.578, 5.438, 13.932]]}, "notes_on_the_results": {"known_limit": "Where our DFT code holds a lanthanide's 4f shell in the core, it uses pslibrary's PAW files with an added f projector. That projector was set by agreement with VASP, so a repeat in VASP isn't wholly independent. "}, "run_times": ["melt and quench of 2 cells with the learned potential PET-MAD, 64 runs (162 atoms): 2,286 to 7,151 s each on 4 vCPUs (AMD EPYC, Intel Xeon).", "r²SCAN relaxation in our DFT code, 127 runs (162 atoms): 120 to 1,140 s each on 16 vCPUs (AMD EPYC, Intel Xeon).", "HSE06 single point in our DFT code, 4 runs (162 atoms): 818 to 1,476 s each on 16 vCPUs (Intel Xeon)."]}